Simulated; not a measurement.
{"formula": "Rb2PuCl5", "space_group": "Pnma", "property": "Bader charges", "method": {"name": "r²SCAN+U (U = 1 eV on Pu), with Bader's analysis of the density", "program": "our DFT code", "known_error": "In our tests on over 100 crystals, our DFT code's and VASP's mean charges of an element differed by 0.01 e in the median, and by about 0.3 e at most, in perchlorates, where our DFT code's match a calculation with all the electrons."}, "notes": ["A Bader charge is not an oxidation state: in a salt it's usually smaller, and in an alloy it also counts how the atoms share the space.", "Our own script averages the atoms' charges, and gives any maximum of the density on a bond between two like atoms of a non-metal or metalloid to those atoms.", "The values leave out spin–orbit coupling.", "The remaining notes are on the crystal's structure and ground state.", "With spin–orbit coupling a gap in r²SCAN+U is usually too narrow, so it needn't be nearer the real one than the gap without.", "r²SCAN+U can choose the wrong magnetic order, or give one to a crystal that really has none."], "caution": "The crystal's structure or ground state is in some doubt; see the notes after the results.", "structure": {"cell": {"a": 13.127, "b": 8.994, "c": 8.182}, "sites": [["Rb", "8d", 0.1693, 0.0066, 0.0603], ["Pu", "4c", 0.0029, 0.25, 0.5653], ["Cl", "4c", 0.0102, 0.25, 0.908], ["Cl", "4c", 0.1795, 0.25, 0.3854], ["Cl", "4c", 0.3008, 0.25, 0.8473], ["Cl", "8d", 0.0714, 0.5403, 0.665]], "relaxed_in": "r²SCAN+U (U = 1 eV on Pu)", "starting_structure": "a calculated one from the Materials Project"}, "values": {"mean_charges_e": {"Rb": 0.87, "Pu": 2.08, "Cl": -0.76}, "mean_basin_volumes_Å3": {"Rb": 27.5, "Pu": 20.4, "Cl": 33.2}}, "ground_state": {"method": "r²SCAN+U", "program": "our DFT code", "energy_above_hull_meV_per_atom": 0, "magnetic_order": "ferromagnetic", "kind_of_order_is_decided_in_this_method": false}, "notes_on_the_results": {"notes": ["The remaining notes are on the crystal's structure and ground state.", "The ground state's moments on plutonium are the spins alone, without the orbital moments that spin–orbit coupling brings. The real moments on plutonium, and their order, may be quite different, or they may vanish.", "The magnetic order is undecided, since the lowest states are too close to rank with confidence.", "The ground state's band edges weren't searched for again with spin–orbit coupling, so its gap with that may be too wide."]}, "run_times": {"this_property": ["Our DFT code, r²SCAN+U single point with Bader charges (32 atoms, 54 k-points, spin-polarised): 2.3 min on 16 vCPUs (AMD EPYC)."]}}